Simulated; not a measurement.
{"formula": "CaSc2S4", "space_group": "Pnma", "property": "point defect", "of": {"defect": "interstitial H"}, "method": {"name": "r²SCAN supercell at one k-point, searched from several starting structures in PBEsol, corrected for its size, and set against HSE06's band edges", "program": "VASP 6.6.1, with our DFT code for the band edges and the permittivity, and pydefect 0.10.1 for the correction", "known_error": "Hydrogen's levels were 0.07 eV from measured ones on average in eight semiconductors; formation energies were 0.5 eV off for Schottky and Frenkel pairs, nearly all in halides, and a like calculation of neutral oxygen vacancies was 0.8 eV off."}, "notes": ["Charges from +1 to −1 were calculated, in a supercell of 84 atoms whose images lie 11.2 Å apart. There, at one mean-value k-point, away from Γ, VASP relaxed eleven defect structures with PBEsol, and then, with r²SCAN, the best at each charge that the defect held. A relaxation stops, often at its first step in the second functional, once it is predicted to gain under 4 meV more in the first or 8 meV in the second, and that gain is counted. One that runs out of steps may have up to 50 meV left. The size correction (after Kumagai and Oba) uses a static permittivity of 17.9 to 20.0 by axis.", "H₂ is taken as no richer than at 1000 K and 1 bar, and all else is at 0 K. Steam and hydrogen's other gaseous compounds are counted only as solids at 0 K, so in a crystal that hydrogen reduces easily the true formation energy is higher.", "Only its likeliest places were calculated, so a lower one may have been missed. Only the nearest neighbours are listed, so longer bonds may be left out.", "The remaining notes are on the crystal's structure and ground state.", "The gap in r²SCAN is typically 20 to 30% too narrow, by our tests."], "structure": {"cell": {"a": 11.541, "b": 3.735, "c": 13.491}, "sites": [["Ca", "4c", 0.2399, 0.25, 0.1668], ["Sc", "4c", 0.0574, 0.25, 0.3879], ["Sc", "4c", 0.0857, 0.25, 0.9033], ["S", "4c", 0.0916, 0.25, 0.5748], ["S", "4c", 0.298, 0.25, 0.831], ["S", "4c", 0.3747, 0.25, 0.533], ["S", "4c", 0.4668, 0.25, 0.285]], "relaxed_in": "r²SCAN", "starting_structure": "a measured one from the Crystallography Open Database"}, "values": {"host_band_gap_eV": 2.27, "stable_charges": [1, -1], "transition_levels": [{"charges": "+1/-1", "above_valence_band_eV": 1.79, "below_conduction_band_eV": 0.48}], "formation_energy_with_fermi_level_at_valence_band_top_eV": {"+1": 0.27, "-1": 3.85}, "formation_energy_with_fermi_level_in_mid_gap_eV": 1.4, "growth_for_these_energies": {"favours_the_defect": "most", "chemical_potentials_from_elements_at_0_K_eV": {"H": -0.71}, "in_equilibrium_with": ["H₂ gas at 1000 K and 1 bar"]}}, "ground_state": {"method": "r²SCAN", "program": "our DFT code", "energy_above_hull_meV_per_atom": 0, "magnetic_order": "none"}, "notes_on_the_results": {"notes": ["Aligned by the mean electrostatic potential, HSE06's valence-band top lies 0.33 eV below r²SCAN's, and its conduction-band bottom 0.28 eV above r²SCAN's, whose gap is 1.66 eV with the supercell's settings. Unless it is said below, a deep level stays put while those edges move, so its depth changes by that edge's shift.", "The level (+1/−1) takes more than one electron at once (negative U), and there the charge 0 lies 0.45 eV higher by a hydrogen-like estimate.", "At a charge of +1, it has 1 S at 1.38 Å. At a charge of −1, it has 2 Sc at 1.93 Å."]}, "run_times": {"this_property": ["Our DFT code, r²SCAN single point (28 atoms, 20 k-points): 19 s on 4 vCPUs (Intel Xeon 6975P-C).", "Our DFT code, HSE06 single point with band energies (28 atoms, 24 k-points, bands at 2 k-points): 3.5 min on 32 vCPUs (AMD EPYC).", "Our DFT code, r²SCAN single point with band energies (28 atoms, 48 k-points, bands at 4 k-points): 11 s on 16 vCPUs (AMD EPYC).", "Our DFT code, r²SCAN DFPT Γ-point phonons, permittivity and Born charges with their ground state (28 atoms, 24 k-points, further k-points of its own for the field's response): 3.0 min on 16 vCPUs (AMD EPYC).", "pydefect, finite-size charge corrections, 11 runs: 2 s each on 4 vCPUs (Intel Xeon), summing to 22 s.", "Its runs, timed or not, include those on the perfect crystal, and any on an element, but not those behind its hull of competing phases."]}}